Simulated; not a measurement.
{"film": "amorphous InGaZnO₄ (cooled at 3 K/ps)", "defect": "one added H", "method": "Plane-wave PAW DFT in VASP 6.6.1, with the potentials In_d, Ga_d_GW, Zn, O and H, at 450 eV, in a periodic amorphous cell of about 72 metal atoms, made self-consistent at the one k-point (¼, ¼, ¼). Each run begins with a rough one in PBEsol, which in a charged cell gives a BRMIX warning, as it starts from neutral atoms. Every run is a single point at a structure that r²SCAN relaxed in our DFT code, in a cell that a learned potential had quenched. A defect's structure is a minimum from a search about one site. It needn't be the lowest there, nor its charge the stable one. The cell has one defect for about 100 O, and a uniform background cancels any charge. Its O are matched to the perfect film's by the least movement, which also names any vacant site, and a distance from the defect is from the nearest of that site and its H. r²SCAN and LAK are meta-GGAs, and HSE06 is a screened hybrid. A hyperfine coupling, as ESR or ENDOR sees it, is between the cell's one unpaired electron and a nucleus, with the atoms at rest, scalar relativity and no spin–orbit coupling. It has an isotropic (Fermi contact) part and a dipolar one, and its principal values include both. The core's polarisation is included for O, and left out for the metals. The nuclear g-factors are 5.586 for ¹H, −0.758 for ¹⁷O, 1.231 for ¹¹⁵In, 1.344 for ⁶⁹Ga and 0.350 for ⁶⁷Zn, from PySCF's table. An atom's spin is that within its own sphere, so the atoms' spins add up to less than one, and H's small sphere holds only about 37% of a neutral H atom's. The spread is the share of the atoms over which the spin lies, by the participation ratio of their spins' sizes. The pattern's standard deviation is that in field of all the ESR lines together, resolved splittings included, from the couplings of all the cell's In, Ga and H, taken as those isotopes, over all directions, at a g of 2 and in a much greater field. It isn't one line's width, and where one nucleus gives most of it, ESR may see separate lines. In, Ga and Zn count as bonded to O within 2.65, 2.35 and 2.5 Å, and to H within 2.45, 2.2 and 2.25, and H to O within 1.3.", "film's_making": "The film is modelled by 8 cubic, periodic and stoichiometric cells of 168 atoms, with no surface and no hydrogen of their own. A learned potential cooled each from a melt, at 3 K/ps from 1,900 to 700 K, at no pressure. r²SCAN relaxed the cells to zero pressure, though a cube keeps a shear stress of about 1 GPa, and aged them: it put a vacancy (neutral, and +2) or a proton at each O, or a hydride beside each metal atom, relaxed, undid that and relaxed again, and kept any form that was over 0.04 eV lower with no O–O or metal–metal bond. A wider search can still find lower ones. A sputtered or ALD film isn't made so, and its structure may differ.", "known_errors": "Such a form is almost never the stable one, and many sites have none. Of about 2,100, 99% lay over the mean of the two neighbouring charges in HSE06, and a neutral H atom by 1.7 to 3.2 eV. In eight small radicals in r²SCAN, each element's largest principal values were on average within 3% of those of PySCF with all electrons. In another, whose spin lies in a p orbital of O, r²SCAN's isotropic part there was 50% too large, and HSE06's 4%. At a Zn with spin in its d shell, the core's term that is left out can exceed the isotropic coupling. In six defects' cells in r²SCAN, four k-points moved the largest isotropic coupling by at most 3%, though in three the gap closed, so a larger cell, which wasn't tried, might not hold the electron so. LAK's and HSE06's values are at r²SCAN's structure, and would differ at their own. No second code has repeated a film.", "lab_check": "Against the largest principal values at ten nuclei, of interstitial Zn in ZnSe, H in CaF₂, muonium in MgO and the radicals ZnH, GaO and InO, HSE06's median miss was 5%, with eight within 30%, which passes our bars of 15% and three quarters. r²SCAN's was 5%, and LAK's 6%. But the only Ga and In among them, in GaO and InO, were 46 and 68% too small in HSE06, 30 and 44% in r²SCAN, and 10 and 12% in LAK. We found no measured coupling of a vacancy, or in a film.", "series": "Hyperfine couplings: added H atoms in amorphous InGaZnO₄ (cooled at 3 K/ps)", "cell": {"name": "cell 1, site 120", "atoms_with_no_defect": "In24 Ga24 Zn24 O96", "side_Å": 12.86, "film's_density_g/cm³": 5.88}, "charge": "0", "hydrogen_is": "H on metal", "electrons": "one fewer than O²⁻, OH⁻, H⁻ and H₂ need, as with a neutral H atom or a hole on O", "spin's_spread": {"r²SCAN": 0.033, "LAK": 0.033, "HSE06": 0.029}, "atom_with_the_most_spin_in_its_sphere": {"r²SCAN": "H 168", "LAK": "H 168", "HSE06": "H 168"}, "nuclei,_which_are_any_H_and_the_atoms_with_the_most_spin_or_contact_density": [{"nucleus": "¹H of atom 168", "neighbours_(and_how_many_O_each_metal_has)": "Zn at 1.74 Å (4 O), In at 2.45 Å (5 O); nearest O at 2.28 and 2.50 Å", "spin_in_s,_p_and_d": {"r²SCAN": "0.249 0.001 0.000", "LAK": "0.249 0.000 0.000", "HSE06": "0.269 0.000 0.000"}, "isotropic_coupling_MHz": {"HSE06": 1023}, "principal_values_MHz": {"HSE06": [1021, 1022, 1026]}}, {"nucleus": "¹⁷O of atom 117", "neighbours_(and_how_many_O_each_metal_has)": "Zn at 1.91 Å (4 O), Zn at 1.93 Å (4 O), In at 2.12 Å (5 O); H at 2.28 Å", "from_the_defect_Å": 2.28, "in_the_perfect_film": "Zn at 1.89 Å (4 O), Zn at 1.90 Å (4 O), In at 2.09 Å (5 O)", "moved_from_there_Å": 0.15, "spin_in_s,_p_and_d": {"r²SCAN": "0.005 0.166 0.000", "LAK": "0.006 0.180 0.000", "HSE06": "0.006 0.173 0.000"}, "isotropic_coupling_MHz": {"HSE06": -37}, "principal_values_MHz": {"HSE06": [-4, -4, -102]}}, {"nucleus": "⁶⁷Zn of atom 62", "neighbours": "O at 1.93, 1.93, 2.04 and 2.05 Å; H at 1.74 Å; nearest metal In at 2.90 Å", "from_the_defect_Å": 1.74, "in_the_perfect_film": "O at 1.89, 1.90, 2.03 and 2.06 Å; nearest metal In at 2.89 Å", "moved_from_there_Å": 0.1, "spin_in_s,_p_and_d": {"r²SCAN": "-0.014 0.001 0.077", "LAK": "-0.016 -0.003 0.083", "HSE06": "-0.013 0.004 0.065"}, "isotropic_coupling_MHz": {"HSE06": -60.0}, "principal_values_MHz": {"HSE06": [-41.5, -64.4, -74.2]}}, {"nucleus": "¹⁷O of atom 103", "from_the_defect_Å": 2.55, "moved_from_there_Å": 0.09, "spin_in_s,_p_and_d": {"r²SCAN": "0.002 0.047 0.000", "LAK": "0.002 0.047 0.000", "HSE06": "0.002 0.044 0.000"}, "isotropic_coupling_MHz": {"HSE06": -16.7}, "principal_values_MHz": {"HSE06": [-7.9, -8.0, -34.2]}}, {"nucleus": "¹¹⁵In of atom 11", "neighbours": "O at 2.04, 2.09, 2.12, 2.17 and 2.22 Å; H at 2.45 Å; nearest metal Zn at 2.91 Å", "from_the_defect_Å": 2.45, "in_the_perfect_film": "O at 2.04, 2.09, 2.09, 2.18 and 2.21 Å; nearest metal Zn at 2.90 Å", "moved_from_there_Å": 0.01, "spin_in_s,_p_and_d": {"r²SCAN": "-0.004 -0.005 0.001", "LAK": "-0.004 -0.006 0.000", "HSE06": "-0.005 -0.006 0.001"}, "isotropic_coupling_MHz": {"HSE06": -126}, "principal_values_MHz": {"HSE06": [-122, -123, -132]}}, {"nucleus": "⁶⁹Ga of atom 27", "neighbours": "O at 1.82, 1.83, 1.84 and 1.86 Å; nearest metal Ga at 3.04 Å", "from_the_defect_Å": 2.51, "in_the_perfect_film": "O at 1.81, 1.83, 1.83 and 1.85 Å; nearest metal Ga at 3.06 Å", "moved_from_there_Å": 0.02, "spin_in_s,_p_and_d": {"r²SCAN": "-0.001 -0.003 -0.001", "LAK": "-0.002 -0.003 -0.001", "HSE06": "-0.001 -0.003 -0.001"}, "isotropic_coupling_MHz": {"HSE06": -23.2}, "principal_values_MHz": {"HSE06": [-23.0, -23.3, -23.4]}}, {"nucleus": "⁶⁹Ga of atom 40", "neighbours": "O at 1.84, 1.86, 1.86 and 1.88 Å; nearest metal Zn at 2.96 Å", "from_the_defect_Å": 2.57, "in_the_perfect_film": "O at 1.84, 1.85, 1.85 and 1.87 Å; nearest metal Zn at 2.96 Å", "moved_from_there_Å": 0.01, "spin_in_s,_p_and_d": {"r²SCAN": "-0.002 -0.002 0.000", "LAK": "-0.002 -0.003 0.000", "HSE06": "-0.002 -0.002 0.000"}, "isotropic_coupling_MHz": {"HSE06": -27.4}, "principal_values_MHz": {"HSE06": [-26.8, -27.6, -27.9]}}], "ESR_pattern's_standard_deviation_mT": {"whole": {"r²SCAN": 21.3, "LAK": 20.9, "HSE06": 22.6}, "without_the_nucleus_that_adds_most": {"r²SCAN": 12.4, "LAK": 12.1, "HSE06": 13.3}}, "run_times": ["r²SCAN single point with spin, and hyperfine couplings, in VASP (169 atoms): 2,884 s on 16 vCPUs (AMD EPYC).", "LAK single point with spin, and hyperfine couplings, in VASP (169 atoms): 2,326 s on 16 vCPUs (AMD EPYC).", "HSE06 single point with spin, and hyperfine couplings, in VASP (169 atoms): 4,421 s on 32 vCPUs (AMD EPYC)."]}